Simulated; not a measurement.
{"step": "AlClF2* → AlClF* + F*", "face": "NiAl(100)", "about": "Part of a network of reactions for the thermal atomic layer deposition of NiAl on itself. The slab was cut from the crystal at rev-vdW-DF2's lattice (a = 2.881 Å), and is 8.6 Å thick, with its lowest 57% of atoms held and Al outermost. In rev-vdW-DF2 its surface energy is 26% above that of the lowest face that was tried, (110), at chemical potentials midway between those of the film's equilibria with its two neighbouring solids. In rev-vdW-DF2's tests of this slab with Cl, CO and an adatom, a finer k-mesh than the energies' moved an energy of adsorption by up to 0.02 eV (1.4%), a wider cell (where the site was the same) by 0.007 eV (0.4%), and more held layers by 0.03 eV (1.9%), where the percentages are of those energies' mean size.", "method": "Plane-wave PAW DFT in our DFT code. rev-vdW-DF2 made the structures and vibrations, from starts that learned potentials proposed, and r²SCAN+rVV10, optB88-vdW and RPBE are single points on those structures. optB88-vdW is close kin to rev-vdW-DF2, so their agreement shows little, and RPBE has no dispersion, so it binds large fragments too weakly. A star marks what is adsorbed. Each fragment is alone in its cell on a clean face, where a film that grows is crowded and rough. Energies are electronic, with no zero-point energy unless they say so. The slab is Al48Ni36, with its lowest 48 atoms held, in a cell of 1.00 nm² by 25 Å, with a dipole correction. Its k-mesh is 2×2 shifted for structures and 3×3 shifted for energies, which are extrapolated from a Gaussian smearing of 0.2 eV. Each energy had a search for lower electronic states. rev-vdW-DF2's also tested for a magnet, and the other methods have spin only where it found one. Wavenumbers are with the slab held still, so by the reduced mass the stretch of a bond to one of its atoms is too low, by up to about half where that atom is much the lighter. Reactants and products are each at their lowest found, and apart, from runs that aren't among those timed here. Free molecules and solids were relaxed in rev-vdW-DF2 too, in cells and meshes of their own, and each method has one cutoff for them and the slab. Atoms count as bonded within 1.22 times the sum of their covalent radii plus 0.1 Å, and hollows of different stacking aren't told apart.", "search": "The learned potential PET-MAD began 18 scans and 40 guesses with the bonds half made, and refined the lowest, which it also tried at 24 other places. Another learned potential climbed from 32 copies of the lowest tops. DFT tried 3 of the lowest paths, and a lower one may exist. Moves between sites and conformers are taken to be faster than the step. One calculator jumped between all these structures, which is the likely cause of any warning on its trajectory's energy.", "known_errors": ["Against 15 barriers of small molecules on Ru, Rh, Ir and NiAl, derived from measurements (three are those of functionals that match molecular beams, one of them RPBE), the mean absolute error was 0.41 eV (46% of the mean size) in rev-vdW-DF2, 0.50 (55%) in r²SCAN+rVV10, 0.35 (39%) in optB88-vdW and 0.16 (18%) in RPBE. On average rev-vdW-DF2 put the 7 from the gas 0.56 eV (77%) too low, the 5 splittings on the surface 0.29 eV (31%) too low and the 3 recombinations 0.28 eV (22%) too high. In rev-vdW-DF2, 29 differences between them of over 0.2 eV (0.87 on average) were 58% off, and 86% had the right sign. So rev-vdW-DF2 missed our pass mark (0.2 eV and 25%, with differences under 50% off and 85% right in sign). RPBE met it. Trends between faces are barely tested. No measured case had a halogen, a precursor or a large ligand, or was on Mo or a silicide.", "In all 26 whole reactions that were checked against tabulated enthalpies (of metal halides, carbonyls and RuO₄), all four methods put the way from the gaseous precursor to the film too far uphill, by a mean 1.6 to 1.9 eV a molecule (47% to 57% of the mean size). Their spread doesn't show this error, and how it's shared among the steps is unknown.", "A random 162 steps were searched again on PET-MAD alone, about three times as hard and from another seed. In rev-vdW-DF2 its top was over 0.1 eV lower (about 14% of a typical barrier) in 24, and that much higher in 11. Only 10 of the lower ones were converged saddles that lead to the products, and those were at most 0.5 eV lower.", "As a test of the program alone, VASP made r²SCAN+rVV10 single points on the same structures for 1099 steps of smaller fragments without spin. Its barriers differed from our DFT code's by a mean 0.004 eV (0.6% of their mean size), and by at most 0.03."], "outcome": "The top is a saddle that was converged on DFT's forces, with a negative curvature along its mode. DFT relaxations from its two sides gave the structures before and after it. Those could stop at 0.05 eV/Å, so either may be a shelf and no true minimum.", "top_above_the_reactants_eV": {"rev-vdW-DF2": 0.43, "r²SCAN+rVV10": 0.58, "optB88-vdW": 0.41, "RPBE": 0.34, "range": "0.24 eV, 55% of their mean size (0.17 eV without RPBE)"}, "top_above_the_free_molecule_eV": {"rev-vdW-DF2": -2.29, "r²SCAN+rVV10": -2.5, "optB88-vdW": -2.39, "RPBE": -1.7, "range": "0.80 eV, 36% of their mean size (0.21 eV without RPBE)", "signs": "agree"}, "reaction_energy_eV": {"rev-vdW-DF2": 0.1, "r²SCAN+rVV10": 0.18, "optB88-vdW": 0.09, "RPBE": -0.06, "range": "0.24 eV, 223% of their mean size (0.09 eV without RPBE)", "signs": "differ, but only by RPBE's"}, "rates": {"about": "By transition-state theory, at kT/h over the highest in free energy of the top and the two sides, with no tunnelling, diffusion or count of equivalent paths. Where two fragments meet, a constant is per site, and is to be multiplied by both coverages. The adsorbate's atoms vibrate harmonically on a rigid slab, with imaginary modes and those under 50 cm⁻¹ raised to that, which understates the entropy of what is loosely bound.", "°C": [200, 300, 400], "forward": {"rev-vdW-DF2_zero_point_change_to_the_top_eV": -0.02, "rev-vdW-DF2_prefactor_over_the_top_at_300_°C_per_s": "9.5e+12", "log10_rate_constant_per_s": {"rev-vdW-DF2": [8.6, 9.4, 9.9], "r²SCAN+rVV10": [6.9, 8.0, 8.8], "optB88-vdW": [8.8, 9.6, 10.1], "RPBE": [9.6, 10.2, 10.6], "range": [2.7, 2.2, 1.8], "range_without_RPBE": [1.9, 1.6, 1.3]}}, "backward": {"rev-vdW-DF2_zero_point_change_to_the_top_eV": 0.0, "rev-vdW-DF2_prefactor_over_the_top_at_300_°C_per_s": "1.6e+12", "log10_rate_constant_per_s": {"rev-vdW-DF2": [8.7, 9.3, 9.7], "r²SCAN+rVV10": [7.9, 8.6, 9.2], "optB88-vdW": [8.9, 9.5, 9.9], "RPBE": [8.1, 8.8, 9.3], "range": [1.0, 0.9, 0.7], "range_without_RPBE": [1.0, 0.9, 0.7]}}, "from_the_gas": {"about": "Of an ideal gas that is trapped at every collision, and then either leaves or takes this step, on 15 sites a nm².", "collisions_per_site_and_s_at_10_Pa": [8100.0, 7300.0, 6800.0], "log10_chance_per_collision": {"rev-vdW-DF2": [0.0, 0.0, 0.0], "r²SCAN+rVV10": [0.0, 0.0, 0.0], "optB88-vdW": [0.0, 0.0, 0.0], "RPBE": [0.0, 0.0, 0.0], "range": [0.0, 0.0, 0.0], "range_without_RPBE": [0.0, 0.0, 0.0]}}}, "in_rev-vdW-DF2": {"apart": {"AlClF2*": "Al to 4 Al; F to 1 Al (×2)", "AlClF*": "Al to 4 Al; F to 1 Al", "F*": "F to 1 Al"}, "along_the_path": {"before": {"eV_against_the_top_on_the_structures_mesh": -0.43, "parting_Al1–F4_Å": 1.87, "bonded": "Al to 3 Al; F to 1 Al (×2)"}, "top": {"eV_against_the_top_on_the_structures_mesh": 0.0, "parting_Al1–F4_Å": 3.12, "bonded": "Al to 2 Al; F to 1 Al (×2)"}, "after": {"eV_against_the_top_on_the_structures_mesh": -0.21, "parting_Al1–F4_Å": 4.57, "bonded": "Al to 4 Al; F to 1 Al (×2)"}}, "at_the_top": {"bonds_to_the_slab_Å": {"Al1–Al(s)": [2.5, 3.07], "F3–Al(s)": [1.87], "F4–Al(s)": [1.71]}, "own_bonds_Å": {"Al1–Cl2": 2.1, "Al1–F3": 1.85}, "bader_charge_e": -1.66, "bader_charges_e": {"Al1": 1.03, "Cl2": -0.8, "F3": -0.97, "F4": -0.92}, "work_function_eV": {"clean": 4.22, "with_it": 4.87}, "largest_move_of_a_slab_atom_Å": 0.14, "wavenumbers_cm-1": "43i 56 61 99 111 135 146 182 359 441 534 555", "structure_Å": "Al1 0.00 0.00 2.31; Cl2 -0.09 -0.25 4.40; F3 -1.36 1.17 1.87; F4 2.24 2.11 1.83; Al(s) 0.89 -0.34 0.00; Al(s) -1.54 1.35 0.02; Al(s) 2.39 2.12 0.13"}}, "notes": ["No barrier was sought between the gas and its adsorbed state."], "run_times": ["a search for a fragment's poses with the learned potential PET-MAD (88 atoms): 625 s on 16 vCPUs (Intel Xeon).", "a search for a step's saddles with the learned potential PET-MAD (88 atoms): 618 s on 16 vCPUs (AMD EPYC).", "rev-vdW-DF2 search for a saddle and its ends in our DFT code, with the learned potential PET-MAD choosing the steps (88 atoms): 1,568 s on 16 vCPUs (Intel Xeon).", "rev-vdW-DF2 relaxation of a slab in our DFT code (84 atoms): 53 s on 16 vCPUs (Intel Xeon).", "rev-vdW-DF2 single point on a slab in our DFT code, with a search for lower electronic states, 3 runs (84 to 88 atoms): 25 to 654 s each on 16 vCPUs (AMD EPYC, Intel Xeon).", "r²SCAN+rVV10 single point on a slab in our DFT code, with a search for lower electronic states, 2 runs (84 to 88 atoms): 214 to 239 s each on 16 vCPUs (Intel Xeon).", "optB88-vdW single point on a slab in our DFT code, with a search for lower electronic states, 2 runs (84 to 88 atoms): 37 to 43 s each on 16 vCPUs (AMD EPYC).", "RPBE single point on a slab in our DFT code, with a search for lower electronic states, 2 runs (84 to 88 atoms): 58 to 71 s each on 16 vCPUs (Intel Xeon).", "searches for saddles and their ends with a learned potential, and not DFT (88 atoms): 14 s on one shared H100.", "rev-vdW-DF2 force constants of an adsorbate by finite differences in our DFT code (88 atoms): 259 s on 16 vCPUs (AMD EPYC)."]}